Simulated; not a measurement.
{"formula": "Sc5Pt4Sn", "space_group": "P4/mmm", "property": "optical response and colour of a metal", "method": {"name": "r²SCAN", "program": "dft", "known_error": "In our tests on 21 metals, its reflectance near 633 nm missed the measured one by 4 percentage points in the median, but by 19 to 28 in copper, TiN and AuAl₂, and in an earlier test by 38 in VN."}, "notes": ["The spectrum is that of independent particles, without local fields or spin–orbit coupling. The free electrons' damping isn't calculated, but taken as 0.1 eV. The transitions between bands are smeared by 0.1 eV, and their lifetimes, which would smooth peaks and dips, are left out.", "A reflectance is a flat surface's at normal incidence, and the colour is that of its mirror reflection in daylight. They and ε are means over polarisations. The film is free-standing and has that mean ε, and the sunlight is AM1.5G. The sphere is far smaller than the wavelength, and a value for a range is a mean over photon energy. The dip is the lowest clear local minimum from 390 to 750 nm, and its place is only rough.", "The lowest plasmon is taken as the first energy at which ε₁ rises through zero with an ε₂ under 2, or under 5 if that zero is sharp. The strongest peak of energy loss can lie far higher. Over 8 eV ε₁ often grazes zero, so the plasmon can be many eV wide, and another zero could have counted. Its energy hasn't been tested against measurement."], "values": {"unscreened_plasma_energy_of_free_electrons_eV": 5.08, "least_unscreened_plasma_energy_over_polarisations_eV": 2.54, "polarisation_of_plasmon_and_onset": "across c", "lowest_plasmon_eV": 12.32, "interband_onset_eV": null, "reflectance_percent": {"450 nm": 36, "550 nm": 47, "633 nm": 59, "650 nm": 60}, "permittivity_at_633_nm": {"ε1": -6.6, "ε2": 11}, "dip_in_reflectance": {"wavelength_nm": 400, "reflectance_percent": 29}, "interband_ε2": {"0.5 eV": 63, "0.75 eV": 50, "1 eV": 30, "1.25 eV": 20, "1.5 eV": 16, "2 eV": 10, "3 eV": 6.4, "5 eV": 16}, "plasmonic_quality_−ε1/ε2_at_633_nm": 0.59, "colour_CIELAB": {"L*": 76, "a*": 4, "b*": 15, "C*": 16}, "sunlight_absorbed_by_an_opaque_piece_percent": 39, "daylight_through_a_10_nm_film_percent": 42, "width_of_hyperbolic_range_eV": 0.0, "absorption_of_a_small_sphere_in_water_um2_per_um3": {"400 to 700 nm": 26, "700 to 1350 nm": 5.7}, "mean_interband_ε2_from_800_to_2500_nm": 34}, "structure": {"cell": {"a": 3.277, "c": 17.481}, "sites": [["Sc", "1a", 0, 0, 0], ["Sc", "2g", 0, 0, 0.187], ["Sc", "2g", 0, 0, 0.3747], ["Pt", "2h", 0.5, 0.5, 0.0926], ["Pt", "2h", 0.5, 0.5, 0.28], ["Sn", "1d", 0.5, 0.5, 0.5]], "relaxed_in": "r²SCAN", "starting_structure": "a calculated one from the Alexandria database"}, "ground_state": {"method": "r²SCAN", "program": "dft", "energy_above_hull_meV_per_atom": 55, "magnetic_order": "none"}, "notes_on_the_results": {"notes": ["The free electrons' plasma energy is 5.08 eV (6.0 across c and 2.5 along c). The plasmon is given for light polarised across c, where the crystal conducts best. That polarisation's ε₁ first rises through zero at 2.76 eV, but with an ε₂ of 7.5 that is too damped to count as a plasmon. The lowest zero that is sharp, or has little loss, is the plasmon at 12.32 eV.", "Up to 8 eV, the mean ε₂ of the transitions between bands has a local peak of 17 at 4.8 eV. For light polarised across c, the ε₂ of the transitions between bands is already over 1 at 0.3 eV, the lowest energy that is looked at, so no onset is given. A clear window, in which it stays under 1 just above the plasmon, is looked for only where the plasmon lies under 5 eV.", "Between 0.5 and 5 eV, a small sphere of it in water absorbs with its most prominent peak at 2.72 eV, where its cross-section for each volume is 31 μm² per μm³ and ε is −0.21 + 7.7i for the polarisation that absorbs most. The sphere's plasmon needs ε₁ near −3.5 and a small ε₂.", "From 0.3 eV, the lowest energy that is looked at, to 0.61 eV, ε₁ is negative for one polarisation and positive for another, and that is the widest of several such stretches. But to count as hyperbolic it has to be larger in size than ε₂ in both, and no such range is 0.05 eV wide. Within that stretch it comes nearest at 0.40 eV, where ε is −222 + 91i across c and 33 + 130i along c."]}, "run_times": {"this_property": ["r²SCAN single point with independent-particle optics (10 atoms, 507 k-points, 175 bands, k·p interpolation between the k-points): 2.6 min on 4 vCPUs (AMD EPYC)."]}}